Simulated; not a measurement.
{"property": "capture of carriers at a defect's level", "host": "α-Al₂O₃", "formula": "Al2O3", "space_group": "R-3c", "defect": "Ga on a site of Al", "symbol": "Ga_Al", "level": "(-1/-2)", "series": ["Capture at the levels of Ga_Al in α-Al₂O₃", "Capture at the (-1/-2) level of Ga_Al in α-Al₂O₃, alone and with a neighbouring defect", "Capture at the (-1/-2) level of defects on a site of Al in α-Al₂O₃", "Capture at the (-1/-2) level of Ga on a cation's site, in several hosts"], "method": "Every value is calculated by DFT, and not measured, in our plane-wave PAW DFT code. Each is under its method's name: the screened hybrid HSE06; DD-r²SCAN, which is r²SCAN with a share of 1/ε∞ = 0.322 of unscreened exact exchange; the middle-range hybrid HISS; or plain r²SCAN, whose gap is too narrow. The cell has 190 sites, on r²SCAN's lattice, with one mean-value k-point and smooth cutoffs centred on 510 eV (HSE06 and HISS) and 540 eV (DD-r²SCAN and r²SCAN). Each charge's start came from a search of many sites, shapes and spins in r²SCAN and HSE06, on an earlier build. HSE06 relaxed those starts. To find two states that a downhill path joins, one charge's structure is then given the other charge and relaxed. Each method relaxed both states at those spins, and followed each along the line through the minima, with closed shells kept unpolarised. Lower electronic states were searched for at both minima's structures, and not at the other points. The points take a looser SCF tolerance than the default, which moved a test's energy by under 0.2 meV. Where the carrier leaves its orbital on the defect, the difference of the two curves is extended as a straight line. Levels have Kumagai and Oba's correction (Phys. Rev. B 89, 195205), and count from that method's own band edges. The ions beyond the cell are added, as a second vibration that a point charge displaces, to the relaxation energies, Huang–Rhys factors, light, barriers and cross-sections. Cross-sections follow Alkauskas, Yan and Van de Walle (Phys. Rev. B 90, 075202), on each method's anharmonic curves. All take HSE06's electron–phonon coupling with the bands within 26 meV of the edge, uncorrected for the cell's charge, and a point charge's Sommerfeld factor at HSE06's harmonic mean mass. That analysis is by our own code. There is no spin–orbit coupling, dispersion term, vibrational entropy or narrowing of the gap by vibrations.", "lab_check": {"result": "This kind missed most of the marks that were set before it was compared with measurements. Only its levels passed. The figures are HSE06's, mostly for Si, Ge and GaN, and no gate oxide or silicon nitride was checked.", "levels": "Passed in HSE06 and DD-r²SCAN, and missed in the other two. 55 of 57 were found, and missed by 0.13 eV on average (10% of the gap), and by up to 0.67. DD-r²SCAN's missed by 0.13, HISS's by 0.18 and r²SCAN's by 0.28. Differences within a host missed by 0.14 eV, which is 90% of their mean size, though those over 0.2 eV had the right sign in 93% of pairs. The only three in oxides (Ga₂O₃ and ZnO) were all about 0.4 eV too shallow (34 to 71% of their depth). HSE06's gaps of GaN and AlN are 8% too narrow, and the other hybrids' 5 to 16% too wide. Oxides' gaps may be further off.", "relaxation_energies": "Missed. 20 were too large by 0.17 eV on average (53% of the measured mean), as an offset and not a factor, and the other hybrids' were larger still. In GaN about 0.07 eV of that comes from how the measured ones are defined. Changes within a host were good to 28%, and those over 0.1 eV had the right sign in 96% of pairs. Ten phonon energies were 37% too low, largely as they leave out the ions beyond the cell.", "light": "Missed. All 16 energies were too low, by 0.45 eV on average (17%; DD-r²SCAN's missed by 12% and HISS's by 11%) and by up to 1.3 in ZnO, though changes over 0.2 eV within a host all had the right sign. Ten widths in GaN were within 11% on average, but their order was unreliable.", "cross_sections": "Missed badly. 30 of 44 got a value. The 16 that release under three times their relaxation energy were off by a median factor of 10, and by up to 10⁵. The other 14 were off by a median factor of about 6,000, and by up to 10¹⁰ or more, nearly all too low, as were all 7 at attractive centres.", "barriers": "Missed. The cross-sections' own had a value for only 11, which missed by 0.02 eV on average, or as much as their size. Of the 16 classical barriers on the curves, 8 were under 0.1 eV, and the rest were 0.12 to 2.3 eV. So a high barrier or a small cross-section here doesn't show that the real capture is slow."}, "known_error": "A random sample, of 69 levels of 25 defects, was repeated in HSE06 in a cell about twice as large, at one k-point. In gaps over 2 eV the levels moved by 0.3% of the gap on average, the relaxation energies by 1.5% of their mean and the barriers by 5% of theirs. In narrower gaps those were 1.3%, 7% and 27%, the last mostly in a few cases. Cross-sections typically moved under twofold, but at worst by over 10⁵ (in Ge). By the later, fuller set of those repeats, about one in nine distances between the minima, and one in seven Huang–Rhys factors, moved by 10% or more. Searching 26 crossings in all coordinates changed their barriers by about 20% of their mean, and lowered 5 by over 0.1 eV. In a small cell, VASP's HSE06 repeated 172 sums of the two relaxation energies to 0.3% of their mean in the wider gaps, and to 0.5% in the narrower. In one more it ended in another electronic state, and was 55% higher. A barrier that rests on an extended curve is rough. Searching 61 defects again, with three times the random moves, found a lower state at 7 of their 183 stable charges (4%).", "definitions": "Q is the mass-weighted distance along the straight line from the higher charge's minimum (x = 0) to the lower's (x = 1). A charge's relaxation energy is its energy at the other's structure above its own minimum. Its phonon energy is from the cell's curvature along Q about that minimum, and its Huang–Rhys factor counts the phonons in its relaxation. A barrier on the curves is the least classical energy at which the two states meet, with the carrier at its band's edge. Tunnelling or a crossing off the line can make a real activation energy far lower, and a repulsive centre's field adds to it. Marcus's is (released − λ)²/4λ, for the mean relaxation energy λ, where the two are within twofold. A capture is inverted if it releases more than the final charge's relaxation energy. Light's energies are vertical ones, between the level and that band's edge. They're given where they lie in the gap and both charges keep the carrier on the defect, and don't show that it glows. A width is at half height, for a Gaussian. It takes one vibration along the line for all those in the cell, and so is narrower than they would give wherever soft and stiff ones both take part. A cross-section is for direct capture by many phonons alone, into one final structure, and is the coefficient over √(3kT/m), with the density-of-states mass. It leaves out capture through excited or hydrogen-like states, other vibrations, Auger capture and light, so a real one can be far larger. The carrier is taken to be in its band, though many oxides trap holes by themselves. A host's atom between the sites, with an empty site beside it, has sometimes just swung aside by about 1 Å, with its bonds whole. A small v is a vacancy.", "notes_with_values_in_HSE06_unless_they_name_another_method": ["Some of these results are doubtful; see the notes after them."], "band_gap_eV": {"HSE06": 8.11, "DD-r²SCAN": 10.15, "HISS": 9.45, "r²SCAN": 7.15}, "level_above_valence_band_eV": {"HSE06": 7.18, "DD-r²SCAN": 8.43, "HISS": 7.91, "r²SCAN": 6.45}, "distance_between_the_minima_u½Å": {"HSE06": 2.77, "DD-r²SCAN": 2.77, "HISS": 2.72, "r²SCAN": 2.72}, "longest_move_of_an_atom_Å": {"HSE06": 0.26, "DD-r²SCAN": 0.26, "HISS": 0.25, "r²SCAN": 0.26}, "part_of_each_relaxation_energy_from_ions_beyond_the_cell_eV": 0.39, "states": [{"charge": -1, "net_spin_μB": 1, "structure_in_HSE06": "One Ga lies on a 6-fold site of Al, with 6 O at 2.00 to 2.26 Å.", "relaxation_energy_eV": {"HSE06": 1.71, "DD-r²SCAN": 1.81, "HISS": 1.83, "r²SCAN": 1.66}, "phonon_energy_meV": {"HSE06": 38, "DD-r²SCAN": 40, "HISS": 41, "r²SCAN": 37}, "Huang_Rhys_factor": {"HSE06": 38.0, "DD-r²SCAN": 39.0, "HISS": 39.0, "r²SCAN": 38.0}}, {"charge": -2, "net_spin_μB": 0, "structure_in_HSE06": "One Ga lies 0.52 Å from a 6-fold site of Al, with 6 O at 2.12 to 2.51 Å.", "relaxation_is_a_rough_one_from_an_extended_curve_in": "r²SCAN", "relaxation_energy_eV": {"HSE06": 1.55, "DD-r²SCAN": 1.77, "HISS": 1.82, "r²SCAN": 1.48}, "phonon_energy_meV": {"HSE06": 38, "DD-r²SCAN": 39, "HISS": 41, "r²SCAN": 38}, "Huang_Rhys_factor": {"HSE06": 34.0, "DD-r²SCAN": 39.0, "HISS": 39.0, "r²SCAN": 32.0}}], "electron_capture": {"reaction": "Ga_Al(-1) + e⁻ → Ga_Al(-2)", "centre": "repulsive", "energy_released_eV": {"HSE06": 0.93, "DD-r²SCAN": 1.72, "HISS": 1.53, "r²SCAN": 0.7}, "barrier_on_the_curves_eV": {"HSE06": 0.08, "DD-r²SCAN": 0.0, "HISS": 0.01}, "Marcus's_barrier_eV": {"HSE06": 0.07, "DD-r²SCAN": 0.0, "HISS": 0.01, "r²SCAN": 0.12}, "absorbed_light_that_frees_the_carrier_eV": {"HSE06": 2.64, "DD-r²SCAN": 3.53, "HISS": 3.37, "r²SCAN": 2.36}, "direct_multiphonon_cross_section_at_300_K_cm²": {"HSE06": 1.3e-16, "DD-r²SCAN": 1.5e-15, "HISS": 9.4e-16, "r²SCAN": 2.9e-17}, "its_range_among_the_hybrids_in_decades": 1.1, "in_HSE06": {"coupling_eV_per_u½Å": 0.14, "coupling_taken_at": "Ga_Al(-2)", "Sommerfeld_factor_at_300_K": 0.011, "coefficient_at_300_K_cm³_per_s": 2.4e-09, "cross_section_cm²": {"150 K": 2.1e-17, "450 K": 3.2e-16}, "its_activation_energy_near_300_K_eV": 0.06}}, "hole_capture": {"reaction": "Ga_Al(-2) + h⁺ → Ga_Al(-1)", "centre": "attractive", "energy_released_eV": {"HSE06": 7.18, "DD-r²SCAN": 8.43, "HISS": 7.91, "r²SCAN": 6.45}, "barrier_on_the_curves_eV": {"HSE06": "over 2.5", "DD-r²SCAN": "over 2.5", "HISS": "over 2.5", "r²SCAN": "over 2.5"}, "Marcus's_barrier_eV": {"HSE06": "over 2.5", "DD-r²SCAN": "over 2.5", "HISS": "over 2.5", "r²SCAN": "over 2.5"}, "emitted_light_eV": {"HSE06": 5.47, "DD-r²SCAN": 6.62, "HISS": 6.08, "r²SCAN": 4.79}, "its_width_at_0_K_eV": {"HSE06": 0.7, "DD-r²SCAN": 0.72, "HISS": 0.73, "r²SCAN": 0.7}, "doubts_on_the_cross_section": "In HSE06 the capture releases over three times its relaxation energy, where one vibration gives far too little, and other routes usually take over. An attractive centre often captures much faster through its hydrogen-like states.", "direct_multiphonon_cross_section_at_300_K_cm²": {"HSE06": "under 1e-24", "DD-r²SCAN": "under 1e-24", "HISS": "under 1e-24", "r²SCAN": "under 1e-24"}, "in_HSE06": {"coupling_eV_per_u½Å": 0.026, "coupling_taken_at": "Ga_Al(-1)", "Sommerfeld_factor_at_300_K": 31.0}}, "agreement_between_methods": {"the_level_lies": {"in the gap's upper half": "HSE06, DD-r²SCAN, HISS and r²SCAN"}, "the_lower_barrier_on_the_curves_is": {"the electron's": "HSE06, DD-r²SCAN, HISS and r²SCAN"}, "the_electron's_capture_is": {"not inverted": "HSE06, DD-r²SCAN, HISS and r²SCAN"}, "the_hole's_capture_is": {"inverted": "HSE06, DD-r²SCAN, HISS and r²SCAN"}, "range_of_λ_among_the_hybrids_as_percent_of_its_mean": 11}, "atoms_in_HSE06": {"orbital_that_takes_the_carrier": "By Löwdin's projections at x = 0.5 and one k-point, which can make like atoms differ, it has 48% on Ga1 (mostly s), 9% on O1 (mostly p), 9% on O3 (mostly p) and 9% on O2 (mostly p), and 2% on the half of the atoms that is furthest from the defect.", "bonds_and_near_distances_that_change_most_Å_from_-1_to_-2": ["O6–Ga1 2.265 → 2.512", "O5–Ga1 2.265 → 2.511", "O4–Ga1 2.264 → 2.511", "O3–Ga1 2.002 → 2.118", "O1–Ga1 2.002 → 2.117", "O2–Ga1 2.002 → 2.117"], "columns": "atom | place at x = 0, in Å from the defect's middle | move to x = 1, in Å | moments at x = 0 and 1, in μB | Bader charges likewise", "nearest_atoms": ["Ga1 | 0.00 0.00 0.00 | 0.00 0.00 -0.26 | 0.40 0.00 | 1.46 0.85", "O1 | -0.84 -1.71 -0.61 | -0.09 -0.16 0.02 | 0.11 0.00 | -1.65 -1.70", "O2 | -1.06 1.58 -0.61 | -0.09 0.16 0.02 | 0.11 0.00 | -1.65 -1.70", "O3 | 1.90 0.12 -0.61 | 0.19 0.00 0.02 | 0.11 0.00 | -1.65 -1.70", "O4 | -1.53 0.03 1.67 | -0.03 0.00 0.04 | 0.04 0.00 | -1.68 -1.71", "O5 | 0.74 -1.34 1.67 | 0.01 -0.02 0.04 | 0.04 0.00 | -1.68 -1.71", "O6 | 0.79 1.31 1.67 | 0.01 0.02 0.04 | 0.04 0.00 | -1.68 -1.71"]}, "curves_in_HSE06": {"columns": "x | Q in u½Å | the cell's energy in eV above its own minimum, of Ga_Al(-1) | of Ga_Al(-2). Brackets mark a point that the curve leaves out, as one charge's electrons are changing their state there or before it, and a dash one that wasn't obtained.", "points": ["-2.02 | -5.61 | (3.238) | –", "-1.39 | -3.87 | (1.244) | (2.930)", "-0.70 | -1.93 | 0.515 | (2.154)", "-0.32 | -0.90 | 0.133 | (1.706)", "0.00 | 0.00 | 0.000 | 1.157", "0.25 | 0.69 | 0.084 | 0.704", "0.50 | 1.39 | 0.335 | 0.326", "0.75 | 2.08 | 0.748 | 0.083", "1.00 | 2.77 | 1.313 | 0.000", "1.33 | 3.68 | 2.261 | 0.141", "1.67 | 4.65 | 3.504 | 0.594", "2.04 | 5.67 | 5.034 | 1.389", "2.44 | 6.77 | 6.904 | 2.585"]}, "host_crystal": {"primitive_cell_Å": ["-4.7596 0.0000 0.0000", "2.3798 -4.1219 0.0000", "-2.3798 1.3740 4.3321"], "supercell_matrix": [[-2, -3, -1], [0, 2, -1], [3, 0, -1]], "nearest_image_Å": 12.7, "means_over_directions_in_r²SCAN": {"optical_permittivity": 3.1, "static_permittivity": 10.1, "mean_longitudinal_optical_phonon_meV": 108}, "masses_of_one_band_and_valley_in_HSE06": {"electron": {"density_of_states": 0.38, "harmonic_mean": 0.38}, "hole": {"density_of_states": 2.1, "harmonic_mean": 0.9}}}, "notes_on_the_results": {"notes_with_values_in_HSE06_unless_they_name_another_method": ["Ga_Al(-1) is never the lowest charge (a negative U), by at least 0.31 eV: 0 and -2 are equal at 7.49 eV from the valence band's edge."]}, "run_times": ["HSE06 relaxation and search for lower electronic states in our DFT code, 3 runs (190 atoms): 17 to 20 s each on one H200.", "HSE06 in our DFT code: both charges' relaxations, the points of both curves, and the searches for lower electronic states (190 atoms): 139 s on one H200.", "HSE06 relaxation of the perfect supercell, and band edges in the primitive cell, in our DFT code (190 atoms): 22 s on one H200.", "HSE06 electron–phonon couplings with the band edges in our DFT code (190 atoms): 92 s on one H200.", "DD-r²SCAN in our DFT code: both charges' relaxations, the points of both curves, and the searches for lower electronic states (190 atoms): 175 s on one H200.", "DD-r²SCAN relaxation of the perfect supercell, and band edges in the primitive cell, in our DFT code (190 atoms): 14 s on one H200.", "HISS in our DFT code: both charges' relaxations, the points of both curves, and the searches for lower electronic states (190 atoms): 163 s on one H200.", "HISS relaxation of the perfect supercell, and band edges in the primitive cell, in our DFT code (190 atoms): 28 s on one H200.", "r²SCAN in our DFT code: both charges' relaxations, the points of both curves, and the searches for lower electronic states (190 atoms): 518 s on 32 vCPUs (AMD EPYC).", "r²SCAN relaxation of the perfect supercell, and band edges in the primitive cell, in our DFT code (190 atoms): 12 s on 32 vCPUs (AMD EPYC)."]}